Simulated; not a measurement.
{"subject": "A step of wet etching: the Si–O bond of Si(OH)₂F–OSi(OH)₃, attacked in water by F⁻, with 6 further water molecules", "context": "The cluster is a free molecule that stands for one site of SiO₂, with no lattice to hold it. The etchant is met in ammonium fluoride and buffered HF. Clusters and etchants are crossed systematically, so this needn't be a workable etch, and one step's rate isn't a film's etch rate.", "cluster_smiles": "O[Si](O)(O)[O:2][Si:1](O)(O)F", "etchant_smiles": "[F-:3]", "numbered_atoms": "1 is the centre, 2 leaves it, and 3 or an atom like it attacks. Protons on N, O, S and halogens are free to move, so the names are of the starting forms.", "total_charge": -1, "method": {"search": "A learned potential (OrbMol-v2), with a correction for the solvent that we fitted to DFT, searched at random for the complexes, intermediates and saddles, with protons passing directly or by way of the other molecules. It kept only paths on which the named etchant breaks the named bond, though a water may bind the centre too, and which leave the cluster's other bonds whole. So an attack by another of the molecules, on another bond or on a capping group may be faster. Most of that search ran on a quicker network that we taught to copy the potential, which then refined the lowest. All structures are closed shells, so no path by way of radicals, or of the solid's own electrons and holes, was searched.", "structures_and_vibrations": "B3LYP-D4 in PySCF, in a C-PCM continuum of water with SMD's radii (but at least 2 Å for metals), then converged the lowest candidates, followed each saddle downhill to both its ends by relaxations in short steps, and gave the vibrations, by differences of its forces. Its basis is def2-SVP on H to F, and def2-TZVP on heavier atoms without the main groups' f functions, with diffuse functions on N, chalcogens and halogens. Every structure, vibration and energy here is from DFT or beyond. ", "energies": "Final energies are single points by PySCF, in the def2-TZVPD basis with density fitting, in SMD's continuum of water at 25 °C, with SMD18's radii for Br and I and at least 2 Å for each metal. Elements past Kr have def2's scalar-relativistic core potentials, and there is no other relativity, no spin–orbit coupling and no counterpoise correction. The second continuum is C-PCM, with 1.2 times the van der Waals radii (1.32 Å for H, and at least 2.4 Å for metals) and no surface tensions. The values in a vacuum are on the same structures. There most ions with two or more negative charges don't bind their last electrons, which only the basis holds in. CCSD(T) is a composite estimate of its basis limit in a vacuum, with ωB97M-V's solvation energy added: Hartree–Fock in quadruple zeta, MP2's correlation extrapolated from triple and quadruple zeta (both by PySCF), and Psi4's DLPNO-CCSD(T) less its local MP2 in triple zeta, with its normal cut-offs, but for a tight one on pairs and looser ones on triples. The bases are jun-cc-pV(n+d)Z for H, B to F and Al to Cl, cc-pwCVnZ for the d block, and aug-cc-pwCVnZ less its highest diffuse shell for the heavier p block, with core potentials from Cu on. The d block's outer cores and the heavier p block's d shells are correlated, and other cores are frozen. On 14 small reactions of ours, the local approximation was 0.014 eV (0.6% of their mean size) from canonical CCSD(T) on average, and at most 0.04 eV (3%), and bound every complex a little too weakly.", "charges_and_bond_orders": "Charges, Wiberg's bond orders (both in intrinsic atomic orbitals) and frontier levels are ωB97M-V's in SMD. Atoms are numbered by their lines in that point's own structure, and angles are in degrees.", "free_energies": "A free energy adds to each method's energy the zero-point and thermal terms of a rigid rotor and harmonic oscillator, with Grimme's free-rotor entropy for soft modes, at 1 mol/L. Each state is the lowest arrangement that was found for it, with no symmetry number or entropy of conformers, so values are for one bond. Changes of conformer and of hydrogen bonds, the moves of protons away from an intermediate's centre or within the reactants' and products' complexes, and a metal's uptake of water are all taken to be fast.", "barriers_and_rates": "The barrier is the largest rise in free energy along the path, from the separate reactants, their complex, or any intermediate that is reached before that rise's top. B3LYP-D4, with estimated thermal terms, judges which minima off the path are so reached. But where such a minimum seemed deep enough to raise the barrier, and its way in lay within about 30 kJ/mol of that top, ωB97M-V at 25 °C settles it for all methods. Every method's barrier is along the path that is lowest by ωB97M-V, which needn't be its own lowest. Rates are Eyring's, with no tunnelling or recrossing. The continuum is that of pure water at 25 °C at every temperature, which is a rough stand-in for a hot or concentrated bath, and its own entropy is counted in the energy. Bringing molecules together costs a gas's entropy here, so a barrier from the separate reactants probably grows too fast with temperature, by roughly 15 kJ/mol in 100 K, and these rates give no reliable activation energy."}, "known_errors": "These calculations missed their check against measurements, in every method. On 31 measured rates of molecules in water, ωB97M-V's barriers are 13 kJ/mol (17%) off on average, which is over a hundredfold in rate. It orders 49 of 53 clearly different pairs of molecules' rates rightly, but its differences are about as far off as the measured ones are large. Against 19 etch rates of Si, Ge and their compounds, each taken as one site's barrier, it's 27 kJ/mol (30%) off, and orders only 16 of 21 clear pairs rightly, so it doesn't predict selectivities. Its 22 activation energies are 30 kJ/mol (51%) too low on average. No molecule tested an oxidation, fluoride's attack on Si, or any bond of Si or Ge but Si–O, and nothing tested HfO₂, ZrO₂, a low-k film or any III–V compound but AlN. For Si–O bonds, ωB97M-V's barriers are 13 kJ/mol (19%) too high on average for four methylsiloxanes with H₃O⁺ and OH⁻, but 30 (30%) too low against six etch rates of silica. In our own tests, three new searches in place of the one, with an earlier and less thorough way of following them up, moved 102 barriers by 4 kJ/mol (6%) on average, 13 of them by over 10, and by at most 26. Converging and vibrating the structures again in a triple-zeta basis on every atom moved 21 smaller cases' barriers by 1.2 kJ/mol (1.4%) on average, and by at most 4. The forces leave out the grid's response. Adding it, on a finer grid, moved 34 structures' free energies by 0.3 kJ/mol on average (0.4% of a typical barrier), and by at most 3.", "separate_reactants": {"about": "The zero of every level is the cluster alone at 1 mol/L, and the etchant together with its waters at 1 mol/L, each in the continuum. The etchant's waters are arranged as in a further search, for forms with fewer hydrogen bonds, whose softer vibrations lower the free energy. ", "cluster": {"centre": "Si6", "centre's_charge": 2.04, "centre's_neighbours": [{"atoms": "Si6–O5", "group": "O(Si), which leaves", "length_ang": 1.609, "bond_order": 0.73, "charge": -1.03, "hydrogen_bonds_accepted": 0}, {"atoms": "Si6–O7", "group": "OH", "length_ang": 1.621, "bond_order": 0.78, "charge": -0.91, "hydrogen_bonds_accepted": 0, "angle_from_the_leaving_atom": 114}, {"atoms": "Si6–O8", "group": "OH", "length_ang": 1.618, "bond_order": 0.78, "charge": -0.91, "hydrogen_bonds_accepted": 0, "angle_from_the_leaving_atom": 109}, {"atoms": "Si6–F9", "group": "F", "length_ang": 1.608, "bond_order": 0.63, "charge": -0.58, "hydrogen_bonds_accepted": 0, "angle_from_the_leaving_atom": 106}], "highest_filled_eV": -11.588, "lowest_empty_eV": 0.46, "imaginary_modes_counted_as_real_per_cm": ["20i"]}, "etchant_with_its_waters": {"molecules": "F⁻ + 6 H₂O", "highest_filled_eV": -11.14, "imaginary_modes_counted_as_real_per_cm": ["4i"]}}, "mechanism": "associative: the centre takes a new group, and the bond breaks afterwards", "lowest_path_found": [{"point": "the reactants' complex", "molecules": "Si₂H₅O₆F + F⁻ + 6 H₂O", "free_energy_at_25_C_kJ_per_mol": {"ωB97M-V": 6.0, "PBE0-D3(BJ)": -11.4, "r²SCAN-D4": -13.0, "LC-ωPBE-D3(BJ)": 7.5, "ωB97M-V in C-PCM": -10.2}, "energy_without_thermal_terms_by_ωB97M-V_kJ_per_mol": -96.7, "centre": "Si6", "centre's_charge": 2.0, "centre's_neighbours": [{"atoms": "Si6–O5", "group": "O(Si), which leaves", "length_ang": 1.613, "bond_order": 0.73, "charge": -1.03, "hydrogen_bonds_accepted": 0}, {"atoms": "Si6–O7", "group": "OH", "length_ang": 1.627, "bond_order": 0.76, "charge": -0.92, "hydrogen_bonds_accepted": 1, "angle_from_the_leaving_atom": 111}, {"atoms": "Si6–O8", "group": "OH", "length_ang": 1.611, "bond_order": 0.81, "charge": -0.95, "hydrogen_bonds_accepted": 0, "angle_from_the_leaving_atom": 115}, {"atoms": "Si6–F9", "group": "F", "length_ang": 1.612, "bond_order": 0.62, "charge": -0.59, "hydrogen_bonds_accepted": 0, "angle_from_the_leaving_atom": 106}]}, {"point": "saddle 1", "what": "Between the two ends of its descents, Si6–F10 forms.", "unstable_mode_per_cm": "193i", "that_mode_mostly_changes": ["Si6–F10"], "free_energy_at_25_C_kJ_per_mol": {"ωB97M-V": 28.5, "PBE0-D3(BJ)": 23.3, "r²SCAN-D4": 16.5, "LC-ωPBE-D3(BJ)": 36.8, "ωB97M-V in C-PCM": 13.3}, "energy_without_thermal_terms_by_ωB97M-V_kJ_per_mol": -76.2, "centre": "Si6", "centre's_charge": 1.96, "centre's_neighbours": [{"atoms": "Si6–O5", "group": "O(Si), which leaves", "length_ang": 1.63, "bond_order": 0.7, "charge": -1.03, "hydrogen_bonds_accepted": 0}, {"atoms": "Si6–O7", "group": "OH", "length_ang": 1.639, "bond_order": 0.76, "charge": -0.91, "hydrogen_bonds_accepted": 0, "angle_from_the_leaving_atom": 117}, {"atoms": "Si6–O8", "group": "OH", "length_ang": 1.636, "bond_order": 0.76, "charge": -0.91, "hydrogen_bonds_accepted": 1, "angle_from_the_leaving_atom": 115}, {"atoms": "Si6–F9", "group": "F", "length_ang": 1.643, "bond_order": 0.56, "charge": -0.62, "hydrogen_bonds_accepted": 0, "angle_from_the_leaving_atom": 101}, {"atoms": "Si6–F10", "group": "F", "length_ang": 2.308, "bond_order": 0.18, "charge": -0.67, "hydrogen_bonds_accepted": 2, "angle_from_the_leaving_atom": 83}]}, {"point": "intermediate 1", "what": "an adduct", "molecules": "Si₂H₅O₆F₂⁻ + 6 H₂O", "free_energy_at_25_C_kJ_per_mol": {"ωB97M-V": -1.6, "PBE0-D3(BJ)": -3.0, "r²SCAN-D4": -9.4, "LC-ωPBE-D3(BJ)": 7.6, "ωB97M-V in C-PCM": -15.6}, "energy_without_thermal_terms_by_ωB97M-V_kJ_per_mol": -107.9, "centre": "Si6", "centre's_charge": 1.94, "centre's_neighbours": [{"atoms": "Si6–O5", "group": "O(Si), which leaves", "length_ang": 1.655, "bond_order": 0.66, "charge": -1.03, "hydrogen_bonds_accepted": 0}, {"atoms": "Si6–O7", "group": "OH", "length_ang": 1.671, "bond_order": 0.72, "charge": -0.92, "hydrogen_bonds_accepted": 0, "angle_from_the_leaving_atom": 118}, {"atoms": "Si6–O8", "group": "OH", "length_ang": 1.665, "bond_order": 0.7, "charge": -0.89, "hydrogen_bonds_accepted": 1, "angle_from_the_leaving_atom": 119}, {"atoms": "Si6–F9", "group": "F", "length_ang": 1.732, "bond_order": 0.46, "charge": -0.63, "hydrogen_bonds_accepted": 1, "angle_from_the_leaving_atom": 91}, {"atoms": "Si6–F10", "group": "F", "length_ang": 1.761, "bond_order": 0.45, "charge": -0.63, "hydrogen_bonds_accepted": 1, "angle_from_the_leaving_atom": 91}]}, {"point": "saddle 2", "what": "Between the two ends of its descents, Si6–O5 breaks.", "unstable_mode_per_cm": "95i", "that_mode_mostly_changes": ["O5–Si6"], "free_energy_at_25_C_kJ_per_mol": {"ωB97M-V": 58.5, "PBE0-D3(BJ)": 53.1, "r²SCAN-D4": 44.7, "LC-ωPBE-D3(BJ)": 70.7, "ωB97M-V in C-PCM": 43.7}, "energy_without_thermal_terms_by_ωB97M-V_kJ_per_mol": -43.7, "centre": "Si6", "centre's_charge": 2.02, "centre's_neighbours": [{"atoms": "Si6–O5", "group": "O(Si), which leaves", "length_ang": 2.569, "bond_order": 0.13, "charge": -1.06, "hydrogen_bonds_accepted": 2}, {"atoms": "Si6–O7", "group": "OH", "length_ang": 1.612, "bond_order": 0.8, "charge": -0.93, "hydrogen_bonds_accepted": 0, "angle_from_the_leaving_atom": 85}, {"atoms": "Si6–O8", "group": "OH", "length_ang": 1.627, "bond_order": 0.77, "charge": -0.91, "hydrogen_bonds_accepted": 0, "angle_from_the_leaving_atom": 75}, {"atoms": "Si6–F9", "group": "F", "length_ang": 1.606, "bond_order": 0.62, "charge": -0.58, "hydrogen_bonds_accepted": 0, "angle_from_the_leaving_atom": 78}, {"atoms": "Si6–F10", "group": "F", "length_ang": 1.621, "bond_order": 0.59, "charge": -0.61, "hydrogen_bonds_accepted": 0, "angle_from_the_leaving_atom": 174}]}, {"point": "the products' complex", "molecules": "SiH₃O₃F₂⁻ + SiH₄O₄ + 5 H₂O", "free_energy_at_25_C_kJ_per_mol": {"ωB97M-V": 9.9, "PBE0-D3(BJ)": 6.9, "r²SCAN-D4": -1.2, "LC-ωPBE-D3(BJ)": 18.8, "ωB97M-V in C-PCM": 3.4}, "energy_without_thermal_terms_by_ωB97M-V_kJ_per_mol": -99.7, "centre": "Si6", "centre's_charge": 1.94, "centre's_neighbours": [{"atoms": "Si6–O5", "group": "OH(Si), which leaves", "length_ang": 4.215, "bond_order": 0, "charge": -0.92, "hydrogen_bonds_accepted": 1}, {"atoms": "Si6–O7", "group": "OH", "length_ang": 1.69, "bond_order": 0.66, "charge": -0.87, "hydrogen_bonds_accepted": 1}, {"atoms": "Si6–O8", "group": "OH", "length_ang": 1.669, "bond_order": 0.7, "charge": -0.9, "hydrogen_bonds_accepted": 1}, {"atoms": "Si6–F9", "group": "F", "length_ang": 1.742, "bond_order": 0.46, "charge": -0.64, "hydrogen_bonds_accepted": 1}, {"atoms": "Si6–F10", "group": "F", "length_ang": 1.723, "bond_order": 0.47, "charge": -0.63, "hydrogen_bonds_accepted": 1}, {"atoms": "Si6–O16", "group": "OH", "length_ang": 1.668, "bond_order": 0.71, "charge": -0.92, "hydrogen_bonds_accepted": 0}]}], "barrier": {"at_25_C_kJ_per_mol": {"ωB97M-V": 60.2, "PBE0-D3(BJ)": 64.6, "r²SCAN-D4": 57.7, "LC-ωPBE-D3(BJ)": 70.7, "ωB97M-V in C-PCM": 59.3}, "range_over_the_methods_kJ_per_mol": 13.0, "that_range_as_percent_of_ωB97M-V's_barrier": 22, "by_ωB97M-V_it_runs": "from intermediate 1 to saddle 2", "its_parts_by_ωB97M-V_kJ_per_mol": {"energy_in_a_vacuum": 49.6, "the_continuum": 14.6, "zero_point_energy": -2.8, "thermal_enthalpy": -1.4, "minus_T_times_entropy": 0.1}, "the_same_rise_by_the_structures'_B3LYP-D4_kJ_per_mol": 60.5}, "rates": [{"celsius": 25, "barrier_by_ωB97M-V_kJ_per_mol": 60.2, "log10_of_the_rate_per_second_with_1_mol_per_L_of_etchant": {"ωB97M-V": 2.3, "PBE0-D3(BJ)": 1.5, "r²SCAN-D4": 2.7, "LC-ωPBE-D3(BJ)": 0.4, "ωB97M-V in C-PCM": 2.4}, "log10_of_the_dilute_rate_constant_from_the_separate_reactants_by_ωB97M-V_L_per_mol_s": 2.5}, {"celsius": 80, "barrier_by_ωB97M-V_kJ_per_mol": 74.0, "log10_of_the_rate_per_second_with_1_mol_per_L_of_etchant": {"ωB97M-V": 1.9, "PBE0-D3(BJ)": 2.7, "r²SCAN-D4": 4.0, "LC-ωPBE-D3(BJ)": 0.1, "ωB97M-V in C-PCM": 4.1}}], "net_reaction": {"about": "That bond's reaction with the neutral reagent, between separate molecules in the continuum with no explicit water, each at 1 mol/L but for water, which is pure. Against eight measured equilibria, ωB97M-V's net reactions are 28 kJ/mol (109%) too favourable for the four in which HF replaces a borate's OH, and 6 (47%) off on average for the rest. Against the NBS tables (Wagman et al., J. Phys. Chem. Ref. Data 11, Suppl. 2, 1982), ωB97M-V in SMD hydrates a lone HF 14 kJ/mol (43%) too weakly, and a water 4 kJ/mol (16%) too strongly, which by itself makes the side with HF too high.", "smiles": "F + O[Si](O)(O)O[Si](O)(O)F >> O[Si](O)(F)F + O[Si](O)(O)O", "free_energy_at_25_C_kJ_per_mol": {"ωB97M-V": -26.9, "PBE0-D3(BJ)": -25.4, "r²SCAN-D4": -29.9, "LC-ωPBE-D3(BJ)": -23.7, "CCSD(T)": -26.3, "ωB97M-V in C-PCM": -23.3}, "energy_without_thermal_terms_by_ωB97M-V_kJ_per_mol": -18.4}, "starts_in_the_search": 9140, "series": ["Si–OSi(OH)₃, with OH or F on the centre, in which what changes is the number of F groups on the centre", "M(OH)₂F–OM(OH)₃, in which what changes is the element M", "Si(OH)₂F–OSi(OH)₃ with each etchant"], "structures_ang": {"the separate cluster": ["O -1.373 -2.008 1.056", "Si -1.193 -0.834 -0.059", "O -0.459 -1.336 -1.431", "O -2.723 -0.322 -0.278", "O -0.245 0.373 0.488", "Si 1.176 1.127 0.499", "O 1.483 1.993 -0.837", "O 2.341 0.025 0.709", "F 1.125 2.130 1.755", "H -0.593 -2.498 1.358", "H -0.848 -2.066 -1.935", "H -2.898 0.391 -0.910", "H 0.929 2.752 -1.075", "H 3.277 0.275 0.660"], "the reactants' complex": ["O -0.356 -3.029 -1.002", "Si -0.591 -1.949 0.185", "O -1.158 -2.774 1.471", "O -1.635 -0.787 -0.296", "O 0.854 -1.256 0.548", "Si 1.721 -0.023 1.123", "O 2.090 1.027 -0.064", "O 1.079 0.728 2.396", "F 3.088 -0.673 1.677", "F -2.813 0.546 1.476", "O 1.668 0.187 -2.549", "O -2.170 -1.130 3.344", "O -0.963 2.299 1.968", "O 0.152 3.016 -0.489", "O 1.625 -2.538 -2.723", "O -0.851 1.037 -2.221", "H 0.372 -2.867 -1.663", "H -1.522 -2.233 2.225", "H -2.130 -0.241 0.405", "H 2.043 0.704 -1.009", "H 0.284 1.339 2.264", "H 2.109 0.674 -3.261", "H 0.716 0.496 -2.547", "H -1.456 -0.729 3.862", "H -2.454 -0.424 2.698", "H -0.696 2.685 1.106", "H -1.711 1.673 1.761", "H 0.459 3.899 -0.746", "H 0.962 2.483 -0.330", "H 1.398 -2.793 -3.630", "H 1.676 -1.549 -2.736", "H -0.615 1.823 -1.682", "H -1.177 0.380 -1.561"], "saddle 1": ["O -2.437 -0.728 -0.714", "Si -1.887 0.779 -1.014", "O -2.560 1.240 -2.440", "O -2.366 1.782 0.170", "O -0.259 0.739 -1.122", "Si 1.085 1.654 -1.236", "O 2.076 1.373 -2.511", "O 1.677 2.213 0.183", "F 0.452 3.069 -1.779", "F 2.135 -0.312 -0.633", "O -1.018 -1.959 1.426", "O 0.856 -2.520 -0.530", "O -1.272 -2.582 -2.226", "O 2.650 0.269 1.849", "O -0.539 2.357 2.020", "O 0.133 -0.117 3.014", "H -2.097 -1.454 -1.311", "H -2.329 2.112 -2.792", "H -1.715 2.001 0.899", "H 2.577 0.551 -2.379", "H 2.110 1.579 0.807", "H -1.653 -1.510 0.830", "H -0.301 -2.240 0.809", "H 1.381 -1.665 -0.599", "H 1.505 -3.234 -0.465", "H -1.681 -3.460 -2.208", "H -0.456 -2.659 -1.669", "H 2.532 -0.178 0.975", "H 1.815 0.084 2.336", "H -0.339 1.494 2.457", "H 0.243 2.514 1.453", "H -0.320 -0.816 2.465", "H 0.004 -0.374 3.939"], "intermediate 1": ["O -1.949 -2.164 -1.493", "Si -1.665 -0.615 -1.070", "O -2.855 0.277 -1.757", "O -1.718 -0.519 0.575", "O -0.232 -0.099 -1.608", "Si 1.327 0.374 -1.320", "O 2.314 0.644 -2.641", "O 1.833 0.600 0.251", "F 0.880 2.046 -1.383", "F 1.865 -1.302 -1.270", "O -1.733 2.775 -1.293", "O 0.296 -3.456 -0.639", "O -1.721 2.016 1.421", "O 2.387 -1.523 1.887", "O 0.920 2.376 2.040", "O -0.216 -2.379 1.894", "H -1.203 -2.776 -1.259", "H -2.656 1.241 -1.741", "H -0.785 2.204 1.684", "H 2.791 -0.149 -2.924", "H 2.101 -0.203 0.760", "H -0.773 2.601 -1.420", "H -1.904 3.643 -1.687", "H 0.930 -2.757 -0.909", "H 0.150 -3.276 0.315", "H -1.707 0.404 0.965", "H -1.817 2.449 0.546", "H 1.462 -1.851 1.997", "H 2.634 -1.169 2.754", "H 1.246 3.259 1.808", "H 1.295 1.769 1.347", "H -0.808 -1.680 1.521", "H -0.686 -2.761 2.650"], "saddle 2": ["O -1.789 1.745 -0.707", "Si -0.233 1.243 -0.886", "O 0.274 1.814 -2.367", "O 0.611 2.008 0.314", "O -0.030 -0.335 -0.939", "Si -0.021 -1.733 -3.094", "O 0.609 -0.417 -3.780", "O -1.563 -1.777 -2.581", "F 1.011 -2.549 -2.172", "F -0.104 -2.742 -4.360", "O 2.102 -1.207 0.470", "O -2.726 0.805 1.704", "O 0.512 -1.290 2.818", "O 3.194 1.253 0.586", "O -0.339 1.386 2.877", "O -1.438 -1.632 0.979", "H -2.236 1.471 0.129", "H 0.160 2.743 -2.612", "H 1.581 1.804 0.387", "H 0.544 0.461 -3.324", "H -1.662 -1.248 -1.768", "H 1.331 -0.932 -0.101", "H 1.701 -1.314 1.358", "H -3.519 1.118 2.163", "H -1.951 1.067 2.268", "H 0.505 -1.929 3.546", "H -0.252 -1.532 2.228", "H 3.733 1.403 -0.205", "H 2.921 0.296 0.541", "H 0.046 1.674 2.018", "H 0.006 0.473 2.995", "H -2.071 -0.938 1.253", "H -0.906 -1.189 0.261"], "the products' complex": ["O 0.780 -2.617 2.116", "Si 1.053 -1.015 2.096", "O 1.733 -0.589 3.527", "O 2.179 -0.528 1.011", "O -0.378 -0.267 1.805", "Si 0.295 0.798 -2.217", "O 1.154 -0.435 -1.444", "O -0.723 1.811 -1.367", "F -1.003 -0.323 -2.521", "F 1.608 1.861 -1.872", "O -3.377 1.148 -0.838", "O -2.099 -1.279 -0.145", "O -0.160 2.326 1.246", "O -0.909 -3.715 0.342", "O 2.616 2.265 0.695", "O 0.473 0.999 -3.863", "H 0.175 -3.033 1.442", "H 1.286 -0.858 4.343", "H 1.862 -0.470 0.068", "H 0.714 -1.297 -1.497", "H -1.668 1.545 -1.291", "H -3.147 0.277 -0.448", "H -3.661 1.693 -0.088", "H -1.695 -1.053 -1.008", "H -1.498 -0.884 0.529", "H 0.815 2.449 1.220", "H -0.391 2.231 0.289", "H 2.349 2.215 -0.245", "H -0.453 -3.996 -0.466", "H 1.186 1.608 -4.106", "H 2.639 1.323 0.961", "H -0.333 0.723 1.642", "H -1.423 -2.911 0.082"]}, "run_times": ["search by a learned potential (OrbMol-v2) plus a model of solvation (33 atoms): 678 s on 32 vCPUs (AMD EPYC).", "convergence of saddles, with the descents to their ends, by B3LYP-D4 in C-PCM water, in PySCF, 2 runs (33 atoms): 975 to 1,117 s each on 16 vCPUs (Intel Xeon).", "relaxation of the lowest candidates by B3LYP-D4 in C-PCM water, in PySCF, 3 runs (33 atoms): 497 to 675 s each on 16 vCPUs (AMD EPYC, Intel Xeon).", "vibrations by B3LYP-D4 in C-PCM water, in PySCF, 5 runs (33 atoms): 894 to 2,558 s each on 32 vCPUs (AMD EPYC, Intel Xeon).", "search by a learned potential (OrbMol-v2) plus a model of solvation, 2 runs (14 to 19 atoms): 110 to 645 s each on 16 vCPUs (AMD EPYC, Intel Xeon).", "relaxation of the lowest candidates by B3LYP-D4 in C-PCM water, in PySCF (14 atoms): 283 s on 8 vCPUs (AMD EPYC).", "vibrations by B3LYP-D4 in C-PCM water, in PySCF, 2 runs (14 to 19 atoms): 184 to 385 s each on 16 vCPUs (AMD EPYC).", "relaxation of the lowest candidates by B3LYP-D4 in C-PCM water, in PySCF, 4 runs (2 to 19 atoms): 12 to 289 s each on 4 vCPUs (AMD EPYC).", "search by a learned potential (OrbMol-v2) plus a model of solvation, 3 runs (2 to 9 atoms): 11 to 208 s each on 4 vCPUs (AMD EPYC).", "vibrations by B3LYP-D4 in C-PCM water, in PySCF, 3 runs (2 to 9 atoms): 7 to 62 s each on 4 vCPUs (AMD EPYC).", "def2-TZVPD single points in PySCF, in four functionals in SMD water, and in ωB97M-V also in C-PCM and a vacuum, 5 runs (33 atoms): 1,166 to 1,395 s each on 8 vCPUs (AMD EPYC, Intel Xeon).", "def2-TZVPD single points in PySCF, in four functionals in SMD water, and in ωB97M-V also in C-PCM and a vacuum, 5 runs (2 to 19 atoms): 11 to 247 s each on 4 vCPUs (AMD EPYC, Intel Xeon)."]}